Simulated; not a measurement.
{"formula": "Sr3Ce2UN6", "space_group": "C2/m", "property": "magnetic ground state among collinear orders", "method": {"name": "r²SCAN", "program": "dft", "known_error": "On compounds of Ce, Yb and the actinides in our tests, it told rightly whether a magnet has a net moment or is an antiferromagnet in 29 of 41, and gave moments to 30 of 43 that have no magnetic order. Its competing phases and elements may have used any of our builds. Put on one zero, their energies agreed within 0.13 meV per atom in nine of ten, but about one magnetic run in fifty ended in another state."}, "notes": ["The moments are spins alone, and a site's is that within a sphere whose radius is about 0.4 of its atom's shortest bond.", "The values with spin–orbit coupling rest on a further run, with no atom moved and the spins started along c. All the others leave it out. A small change in an actinide's spin doesn't show that the coupling matters little.", "The polarisation is averaged over about 0.1 eV.", "r²SCAN leaves the 4f electron of trivalent Ce at the Fermi level, which can make an insulator a metal. A partly filled 4f shell has several states in r²SCAN, and a calculation can end in one that is up to 0.1 eV per atom above the lowest.", "A partly filled 5f shell has several states in r²SCAN, and a calculation can end in one that is up to 0.1 eV per atom above the lowest, with another gap and another ranking of the magnetic orders. In our tests, r²SCAN's volumes for metals with moments on uranium ran from 4% too small to 7% too large. In our tests against measurement, r²SCAN bound U₂N₃ too strongly, by 0.12 to 0.15 eV per atom, though it had UN's formation energy right.", "The moments on uranium are the spins alone, without the orbital moment, which opposes the spin and is usually as large or larger. The real moments on uranium, and their order, may be quite different, and in many such metals they vanish.", "r²SCAN can give a metal moments that are too large, or that the real one lacks, and can choose the wrong order.", "The moment on Ce is the spin alone, without the orbital moment, which opposes the spin and is usually larger."], "caution": "Some of these results are doubtful; see the notes after them.", "values": {"magnetic_order": "ferrimagnetic", "kind_of_order_is_decided_in_this_method": false, "net_moment_μB_per_formula_unit": 0.0, "site_moments_μB": {"Ce": 0.47, "U": -0.9}, "spin_polarisation_at_fermi_level_percent": 98, "with_spin_orbit": {"sizes_of_spin_moments_μB": {"Ce": 0.45, "U": 0.82}}, "without_it_on_the_same_k_points": {"sizes_of_spin_moments_μB": {"Ce": 0.47, "U": 0.9}}, "list_of_orders": [{"order": "the ground state's order (spins opposed in none of the U–U pairs at 6.28 Å, none at 6.34 Å and all of the Ce–U pairs at 3.63 Å)", "energy_meV_per_magnetic_atom": -2.5}, {"order": "spins opposed in none of the U–U pairs at 6.28 Å, all at 6.34 Å and all of the Ce–U pairs at 3.63 Å", "energy_meV_per_magnetic_atom": -1.4}, {"order": "parallel spins", "energy_meV_per_magnetic_atom": 0}]}, "structure": {"cell": {"a": 6.281, "b": 10.88, "c": 6.34, "beta": 109.3}, "sites": [["Sr", "2a", 0, 0, 0], ["Sr", "4g", 0, 0.3345, 0], ["Ce", "4h", 0, 0.1667, 0.5], ["U", "2d", 0, 0.5, 0.5], ["N", "4i", 0.2559, 0, 0.7043], ["N", "8j", 0.2245, 0.344, 0.7054]], "relaxed_in": "r²SCAN", "starting_structure": "a calculated one from the Alexandria database"}, "ground_state": {"method": "r²SCAN", "program": "dft", "energy_above_hull_meV_per_atom": 0}, "notes_on_the_results": {"notes": ["By their coarse meshes of k-points, the list's energies can be several meV off.", "The magnetic order is undecided, since the lowest states are too close to rank with confidence. One of them has a net moment of 2.0 μB per formula unit, and the values are for another. Spins are opposed in all of the Ce–U pairs at 3.63 Å.", "This is the lowest state found from 14 collinear starts. The list's distances and energies, per Ce or U atom, are from rougher runs with fewer k-points, on the structure relaxed from parallel spins. With the full k-points, and relaxed only where that promised a gain, this state lies 2.7 meV per Ce or U atom below parallel spins. Relaxing this order promised next to no gain, so its structure is the one to which the parallel start relaxed. The list leaves out further states, from +2.0 up.", "The spin of the negative moments has a gap of 0.37 eV, with the Fermi level within 0.05 eV of its upper edge. DFT can miss strong correlation in the 5f bands of uranium, so the real states at the Fermi level may be quite different."]}}